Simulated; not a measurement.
{"formula": "BiCrO4", "space_group": "Cmcm", "property": "infrared spectrum", "method": {"name": "r²SCAN+U (U = 1 eV on Cr), from the harmonic vibrations at Γ and the Born charges, with those charges from Berry phases, and with the electronic permittivity in HSE06", "program": "dft", "known_error": "In our tests of r²SCAN on 200 measured infrared and Raman lines of 41 crystals, half of the frequencies were within 1.6% and nine in ten within 7%, soft ones worst, but no intensity was compared with a measurement; none of those tests was on a magnet."}, "notes": ["In our tests HSE06's electronic permittivity was 5% below the measured one in MnO, and 7 to 25% below PBEsol+U's in four oxides.", "By symmetry, the optical modes are 6Ag + 5B1g + 2B2g + 5B3g, seen in Raman spectra alone; 4B1u + 5B2u + 4B3u, seen in infrared spectra alone; and 2Au, seen in neither.", "Only a few kinds of bond are examined in naming a mode's motion, so it may also stretch others.", "The magnetic order has less symmetry than the atoms, and the modes are averaged over its domains, so any splitting that it causes is left out.", "The lines are at their harmonic, transverse frequencies, and a negative one is imaginary. Stability away from Γ wasn't calculated. Intensities are areas, averaged over directions and for a mole of the formula as it's written. A relative one has the largest as 100, and is null where symmetry forbids the line. Brackets give the direction of the field that is absorbed. Only the main shares of the kinetic energy are given.", "The values leave out spin–orbit coupling.", "The remaining notes are on the crystal's structure and ground state.", "r²SCAN+U can choose the wrong magnetic order, or give one to a crystal that really has none."], "caution": "Some of these results are doubtful; see the notes after them.", "values": {"infrared_active_lines": 13, "strongest_line_cm-1": 846, "its_intensity_km_per_mol": 2193, "total_intensity_km_per_mol": 6739, "highest_polar_longitudinal_frequency_cm-1": 987, "lines": [{"frequency_cm-1": -17, "symmetry": "B1g", "relative_intensity": null, "raman_active": true, "kinetic_energy": "Bi 41%, O 33%, Cr 26%", "motion": "shifts CrO₄ groups"}, {"frequency_cm-1": 75, "symmetry": "Ag", "relative_intensity": null, "raman_active": true, "kinetic_energy": "Bi 81%"}, {"frequency_cm-1": 87, "symmetry": "B1u (∥ c)", "relative_intensity": 13, "raman_active": false, "kinetic_energy": "Bi 35%, Cr 35%, O 30%", "motion": "shifts CrO₄ groups"}, {"frequency_cm-1": 93, "symmetry": "B1g", "relative_intensity": null, "raman_active": true, "kinetic_energy": "Bi 56%, O 27%, Cr 16%"}, {"frequency_cm-1": 99, "symmetry": "B3g", "relative_intensity": null, "raman_active": true, "kinetic_energy": "Bi 51%, O 32%, Cr 17%"}, {"frequency_cm-1": 115, "symmetry": "B3u (∥ a)", "relative_intensity": 32, "raman_active": false, "kinetic_energy": "O 70%, Bi 17%", "motion": "stretches Bi–O"}, {"frequency_cm-1": 123, "symmetry": "B3g", "relative_intensity": null, "raman_active": true, "kinetic_energy": "Bi 48%, Cr 29%, O 23%"}, {"frequency_cm-1": 128, "symmetry": "B3u (∥ a)", "relative_intensity": 2, "raman_active": false, "kinetic_energy": "O 68%, Bi 18%"}, {"frequency_cm-1": 134, "symmetry": "B1g", "relative_intensity": null, "raman_active": true, "kinetic_energy": "O 98%", "motion": "turns CrO₄ groups"}, {"frequency_cm-1": 165, "symmetry": "B2g", "relative_intensity": null, "raman_active": true, "kinetic_energy": "O 100%", "motion": "turns CrO₄ groups"}, {"frequency_cm-1": 191, "symmetry": "Au", "relative_intensity": null, "raman_active": false, "kinetic_energy": "O 100%", "motion": "turns CrO₄ groups"}, {"frequency_cm-1": 211, "symmetry": "B2u (∥ b)", "relative_intensity": 13, "raman_active": false, "kinetic_energy": "O 40%, Bi 35%, Cr 25%", "motion": "shifts CrO₄ groups"}, {"frequency_cm-1": 214, "symmetry": "Ag", "relative_intensity": null, "raman_active": true, "kinetic_energy": "O 48%, Cr 34%, Bi 18%", "motion": "shifts CrO₄ groups"}, {"frequency_cm-1": 218, "symmetry": "B1u (∥ c)", "relative_intensity": 5, "raman_active": false, "kinetic_energy": "O 97%", "motion": "turns CrO₄ groups"}, {"frequency_cm-1": 251, "symmetry": "B2g", "relative_intensity": null, "raman_active": true, "kinetic_energy": "O 100%", "motion": "bends CrO₄ groups"}, {"frequency_cm-1": 258, "symmetry": "Au", "relative_intensity": null, "raman_active": false, "kinetic_energy": "O 100%", "motion": "bends CrO₄ groups"}, {"frequency_cm-1": 275, "symmetry": "B3g", "relative_intensity": null, "raman_active": true, "kinetic_energy": "O 83%, Cr 16%", "motion": "turns CrO₄ groups"}, {"frequency_cm-1": 321, "symmetry": "B1u (∥ c)", "relative_intensity": 3, "raman_active": false, "kinetic_energy": "O 85%", "motion": "bends CrO₄ groups"}, {"frequency_cm-1": 366, "symmetry": "B3u (∥ a)", "relative_intensity": 2, "raman_active": false, "kinetic_energy": "O 80%, Cr 20%", "motion": "bends CrO₄ groups"}, {"frequency_cm-1": 370, "symmetry": "B1g", "relative_intensity": null, "raman_active": true, "kinetic_energy": "O 78%, Cr 22%", "motion": "bends CrO₄ groups"}, {"frequency_cm-1": 388, "symmetry": "B3g", "relative_intensity": null, "raman_active": true, "kinetic_energy": "O 92%", "motion": "bends CrO₄ groups"}, {"frequency_cm-1": 389, "symmetry": "B2u (∥ b)", "relative_intensity": 0, "raman_active": false, "kinetic_energy": "O 92%", "motion": "bends CrO₄ groups"}, {"frequency_cm-1": 392, "symmetry": "Ag", "relative_intensity": null, "raman_active": true, "kinetic_energy": "O 92%", "motion": "bends CrO₄ groups"}, {"frequency_cm-1": 435, "symmetry": "Ag", "relative_intensity": null, "raman_active": true, "kinetic_energy": "O 79%, Cr 21%", "motion": "bends CrO₄ groups"}, {"frequency_cm-1": 462, "symmetry": "B2u (∥ b)", "relative_intensity": 30, "raman_active": false, "kinetic_energy": "O 77%, Cr 23%", "motion": "bends CrO₄ groups"}, {"frequency_cm-1": 697, "symmetry": "B1u (∥ c)", "relative_intensity": 48, "raman_active": false, "kinetic_energy": "O 68%, Cr 32%", "motion": "stretches Cr–O antisymmetrically"}, {"frequency_cm-1": 733, "symmetry": "B3g", "relative_intensity": null, "raman_active": true, "kinetic_energy": "O 70%, Cr 29%", "motion": "stretches Cr–O antisymmetrically"}, {"frequency_cm-1": 761, "symmetry": "B2u (∥ b)", "relative_intensity": 35, "raman_active": false, "kinetic_energy": "O 82%, Cr 18%", "motion": "stretches Cr–O"}, {"frequency_cm-1": 779, "symmetry": "Ag", "relative_intensity": null, "raman_active": true, "kinetic_energy": "O 76%, Cr 24%", "motion": "stretches Cr–O antisymmetrically"}, {"frequency_cm-1": 836, "symmetry": "B1g", "relative_intensity": null, "raman_active": true, "kinetic_energy": "O 63%, Cr 37%", "motion": "stretches Cr–O antisymmetrically"}, {"frequency_cm-1": 846, "symmetry": "B3u (∥ a)", "relative_intensity": 100, "raman_active": false, "kinetic_energy": "O 63%, Cr 37%", "motion": "stretches Cr–O antisymmetrically"}, {"frequency_cm-1": 855, "symmetry": "Ag", "relative_intensity": null, "raman_active": true, "kinetic_energy": "O 96%", "motion": "stretches Cr–O"}, {"frequency_cm-1": 857, "symmetry": "B2u (∥ b)", "relative_intensity": 23, "raman_active": false, "kinetic_energy": "O 89%", "motion": "stretches Cr–O"}]}, "structure": {"cell": {"a": 7.343, "b": 6.756, "c": 7.308}, "sites": [["Bi", "4c", 0, 0.1004, 0.25], ["Cr", "4c", 0, 0.6427, 0.25], ["O", "8f", 0, 0.1792, 0.5778], ["O", "8g", 0.1895, 0.5096, 0.25]], "relaxed_in": "r²SCAN+U (U = 1 eV on Cr)", "starting_structure": "a calculated one from the Open Quantum Materials Database"}, "ground_state": {"method": "r²SCAN+U", "program": "dft", "energy_above_hull_meV_per_atom": 63, "magnetic_order": "antiferromagnetic"}, "notes_on_the_results": {"notes": ["The Born charges, as means over directions and each element's atoms, are 5.02 for Bi, 3.90 for Cr and −2.23 for O. A line's dipole needn't follow from the mean Born charges, since their principal values run from 2.21 to 5.00 for Cr and from −4.78 to −0.48 for O.", "The lowest vibration at Γ, at 17i cm⁻¹, is too near zero to tell whether the crystal would distort.", "The remaining notes are on the crystal's structure and ground state.", "In our tests on oxides of tetravalent or pentavalent Cr, so narrow a gap in r²SCAN with a U was typically a quarter of HSE06's. So it may be several times too narrow, though the only one that we could set against measurement was too wide."]}, "run_times": {"this_property": ["r²SCAN+U finite-difference Γ-point phonons with their ground state, 2 runs (24 atoms, spin-polarised): 13 min (72 k-points) and 40 min (256 k-points) on 16 vCPUs (Intel Xeon).", "r²SCAN+U single point with Berry-phase polarisation, 23 runs (24 atoms, 160 k-points, spin-polarised): 54 s to 6.8 min each on 16 vCPUs (Intel Xeon), summing to 45 min.", "HSE06 single point (24 atoms, 30 k-points, spin-polarised): 6.9 min on 16 vCPUs (Intel Xeon).", "HSE06 DFPT permittivity and Born charges with their ground state (24 atoms, 30 k-points, further k-points of its own for the field's response, spin-polarised): 14 min on 32 vCPUs (Intel Xeon).", "Together these used 35 vCPU-hours."]}}